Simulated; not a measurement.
{"material": "amorphous SiO₂/largely crystalline HfO₂ with an oxide layer of 50% La and 50% Sr", "family": "dipole layers between amorphous silica and largely crystalline hafnia", "design": {"dopant": "La", "codopant": "Sr", "share": 50}, "added_cations_1e14_per_cm2": {"La": 3.63, "Sr": 3.63}, "method": "Learned potentials made this structure. NEP89 quenched the two films, and PET-MAD relaxed them, and then, with every mass set to 25 u, melted the middle of the stack at 5000 K, held it at 3200 K for 4.5 ps, cooled it to 1400 K in 9 ps and then to 100 K, and relaxed it. r²SCAN at 500 eV (PAW, Γ point, dipole correction) then relaxed it for up to 12 steps, towards 0.12 eV/Å. Atoms tagged 0 stayed where the potentials put them, and those tagged 2 moved as one body. The undoped stacks' and crystalline oxides' values were calculated beforehand in the DFT code, with the same PAW files. A threshold shift is the vacuum step of a blank, which is the same stack with a layer of HfO₂, less this stack's.", "check_against_measurements": "This method missed its check: for six elements, differences between mean shifts were 0.32 V off, where 0.25 was allowed and predicting no change gives 0.44. That supports a large change's direction, and not its size. The other quantities are unchecked. Measured with Sr alone, in other stacks: the most negative of five caps of unknown dose (Kirsch et al., Applied Physics Letters, 2008), whose shifts were 0.25 to 0.6 V in size (Sivasubramani et al., VLSI Symposium 2007).", "limits": "There is no silicon channel, gate metal or fixed charge, and the layer was put at the interface by hand. The potentials have no explicit long-range electrostatics. PET-MAD's energies favour large dipoles more than r²SCAN's do, so it probably exaggerates differences between layers. The slab's free faces can set its gap. The melt's height is fixed by an assumed volume for each oxide, which the added thickness mostly repeats.", "note": "This is one small glass. Its step scatters from glass to glass by 0.6 to 1.2 V, depending on the layer, so only the mean of many is a prediction. A state's shares are as the DFT code divides it among the atoms, and another division would give other shares.", "zero_of_the_shifts": "The blank only adds HfO₂ to HfO₂, which should shift nothing, yet its vacuum step lies 0.26 ± 0.05 V from that of the stack with no layer, for an unknown cause. So the zero of these shifts is unsure by about that much, and those from the blank were mostly more negative than the measured ones.", "threshold_shift_of_all_cells_V": {"mean": -0.976, "standard_error": 0.083, "cells": 127, "mean_from_the_stack_with_no_layer": -0.716}, "r2SCAN": {"vacuum_step_hafnia_less_silica_eV": 0.824, "slab_gap_eV": 3.245, "highest_filled_state_shares": {"Si": 0.0, "O": 0.95, "Hf": 0.04, "Sr": 0.0, "La": 0.0}, "lowest_empty_state_shares": {"Si": 0.16, "O": 0.7, "Hf": 0.0, "Sr": 0.12, "La": 0.02}, "threshold_shift_V": -3.129, "largest_force_left_eV_per_angstrom": 0.327, "dopants": {"La": {"effective_coordination_number": 5.18, "oxygen_bond_angstrom": 2.426, "share_of_its_oxygens_on_Si": 0.56, "share_of_its_oxygens_on_Hf": 0.44}, "Sr": {"effective_coordination_number": 5.0, "oxygen_bond_angstrom": 2.502, "share_of_its_oxygens_on_Si": 0.79, "share_of_its_oxygens_on_Hf": 0.33}}, "Si_O_Si_bridges": 40, "oxygens_on_one_Si": 16, "O_O_bonds": 0}, "structure_from_the_learned_potentials": {"cell_angstrom": [10.5, 10.5, 29.0], "elements": "Si O Si Si Si O O Si O O Si O O O O O Si O Si O O O O Si O Si Si O O O O Si O O O Si Si Si O O O Si Si Si Si O Si O O O O O O Si O O Si O O O O O O O O O Si O O Si O O Hf Hf O O O O Hf O Hf O O O O O O O Hf O O O O Hf Hf O O O Hf Hf O O Hf Hf O O O Hf O O O O O O O Hf Hf O Hf O O O O O O O O Hf O Hf O Hf Hf O O Hf O Hf O Hf O Hf Hf O Sr O Sr O O O O Sr Sr La La O La O O La O O", "tags": "000101000001100001110101011000110100001110110110101011000011010011101011212221211122111211212222122122212211221122212211112211121211211221221111111111111111111111", "positions_angstrom": [[4.517, 4.554, 6.061], [3.075, 4.313, 6.754], [4.161, 9.939, 6.078], [8.089, 9.153, 10.014], [8.043, 7.101, 6.143], [4.252, 0.538, 10.125], [4.951, 3.144, 5.404], [3.866, 0.668, 8.559], [1.1, 3.578, 8.421], [8.564, 9.489, 8.509], [5.426, 1.963, 6.421], [8.708, 10.284, 11.169], [9.638, 5.688, 13.687], [9.339, 2.092, 8.149], [1.422, 2.11, 6.313], [8.844, 5.83, 5.547], [1.598, 0.598, 6.894], [6.538, 8.922, 10.079], [4.13, 0.67, 11.817], [8.962, 7.971, 10.8], [9.036, 8.365, 6.205], [5.524, 4.084, 11.554], [6.899, 2.22, 6.987], [6.81, 3.096, 14.844], [2.257, 0.732, 8.372], [6.052, 5.582, 11.134], [9.443, 8.994, 11.997], [7.51, 6.721, 7.641], [4.508, 1.939, 7.775], [8.569, 0.456, 6.252], [0.558, 9.059, 11.942], [1.963, 8.937, 12.71], [5.689, 4.797, 7.168], [2.626, 7.46, 12.352], [2.621, 10.382, 5.858], [6.006, 6.187, 7.94], [9.541, 4.578, 6.262], [8.461, 1.982, 6.768], [4.903, 6.625, 11.652], [5.886, 5.93, 9.536], [8.862, 8.877, 13.49], [9.264, 9.726, 7.042], [4.525, 3.579, 12.763], [1.77, 9.89, 15.694], [1.624, 3.633, 6.868], [2.904, 10.09, 12.036], [2.421, 5.83, 16.704], [5.227, 0.574, 5.606], [7.452, 5.81, 11.877], [0.638, 4.596, 6.003], [9.72, 3.446, 10.33], [5.017, 7.252, 7.219], [1.739, 7.98, 18.425], [3.887, 6.582, 12.959], [9.304, 4.631, 7.896], [4.519, 5.859, 5.07], [5.155, 7.275, 5.592], [0.322, 10.137, 7.087], [7.34, 1.584, 14.828], [3.738, 2.247, 12.198], [6.736, 7.377, 5.209], [1.754, 9.041, 14.269], [4.384, 8.617, 5.171], [4.37, 9.854, 7.717], [3.546, 4.917, 13.072], [7.378, 6.633, 14.455], [8.054, 5.575, 13.432], [8.979, 3.137, 5.746], [3.276, 9.654, 16.285], [10.008, 3.449, 8.781], [5.233, 3.16, 14.168], [6.822, 3.838, 16.269], [3.646, 2.948, 22.41], [1.842, 6.594, 19.842], [8.889, 1.537, 21.925], [3.648, 1.576, 23.884], [1.898, 4.066, 22.108], [3.651, 0.09, 19.87], [0.147, 2.952, 22.406], [7.128, 2.678, 20.177], [5.353, 1.179, 19.743], [7.172, 5.386, 19.991], [5.394, 1.538, 21.924], [3.644, 6.836, 23.855], [0.35, 9.326, 16.357], [9.033, 7.819, 18.116], [7.122, 0.127, 19.887], [1.901, 9.323, 22.096], [5.424, 6.552, 19.797], [5.201, 2.564, 18.239], [7.146, 4.397, 23.929], [2.016, 2.683, 18.331], [3.643, 4.394, 23.93], [0.149, 8.206, 22.376], [5.394, 5.544, 23.494], [8.895, 4.063, 22.114], [1.162, 6.148, 15.73], [3.652, 9.632, 23.914], [8.899, 0.282, 23.502], [0.152, 9.264, 18.62], [5.394, 4.064, 22.118], [0.148, 4.396, 23.923], [7.149, 8.203, 22.38], [3.644, 3.951, 18.685], [0.145, 6.836, 23.848], [5.392, 6.791, 21.902], [3.664, 2.653, 20.303], [8.891, 6.527, 19.737], [5.403, 9.321, 22.099], [1.898, 6.796, 21.898], [3.588, 5.406, 20.054], [3.466, 7.001, 16.992], [7.143, 1.578, 23.886], [0.15, 9.634, 23.914], [0.148, 1.577, 23.875], [8.857, 1.258, 19.787], [3.65, 8.204, 22.378], [7.143, 6.836, 23.857], [7.144, 3.905, 18.496], [3.697, 7.912, 20.163], [0.132, 5.41, 19.948], [8.849, 2.544, 18.198], [8.89, 6.792, 21.899], [7.153, 9.633, 23.92], [0.064, 7.945, 20.28], [1.814, 5.258, 18.164], [8.937, 10.424, 18.124], [1.898, 5.544, 23.487], [5.535, 7.822, 18.208], [7.144, 2.95, 22.411], [0.101, 2.69, 20.172], [7.139, 9.188, 18.328], [8.896, 5.544, 23.489], [0.107, 0.17, 20.099], [7.206, 7.944, 20.145], [5.401, 0.282, 23.503], [1.902, 1.54, 21.923], [0.068, 3.889, 18.456], [8.898, 9.321, 22.097], [1.902, 0.282, 23.5], [5.377, 10.338, 18.033], [1.916, 1.261, 19.796], [3.633, 9.003, 18.275], [8.846, 5.09, 18.145], [4.418, 8.393, 9.982], [1.812, 10.462, 18.236], [3.798, 1.613, 16.362], [3.293, 4.452, 16.344], [4.621, 7.296, 14.15], [10.108, 2.375, 13.904], [0.122, 3.469, 16.434], [8.723, 2.223, 12.008], [5.525, 6.134, 16.151], [9.646, 1.402, 15.963], [0.861, 4.079, 14.397], [7.598, 4.007, 13.7], [6.523, 9.112, 14.198], [7.339, 8.883, 16.204], [5.404, 5.073, 18.315], [9.523, 7.43, 15.664], [5.398, 0.136, 12.587], [1.589, 0.971, 15.44]]}, "structure_after_r2SCAN": {"cell_angstrom": [10.5, 10.5, 29.0], "elements": "Si O Si Si Si O O Si O O Si O O O O O Si O Si O O O O Si O Si Si O O O O Si O O O Si Si Si O O O Si Si Si Si O Si O O O O O O Si O O Si O O O O O O O O O Si O O Si O O Hf Hf O O O O Hf O Hf O O O O O O O Hf O O O O Hf Hf O O O Hf Hf O O Hf Hf O O O Hf O O O O O O O Hf Hf O Hf O O O O O O O O Hf O Hf O Hf Hf O O Hf O Hf O Hf O Hf Hf O Sr O Sr O O O O Sr Sr La La O La O O La O O", "tags": "000101000001100001110101011000110100001110110110101011000011010011101011212221211122111211212222122122212211221122212211112211121211211221221111111111111111111111", "positions_angstrom": [[4.517, 4.554, 6.061], [3.075, 4.313, 6.754], [4.161, 9.939, 6.078], [7.871, 9.074, 9.906], [8.043, 7.101, 6.143], [4.246, 0.569, 10.104], [4.951, 3.144, 5.404], [3.866, 0.668, 8.559], [1.1, 3.578, 8.421], [8.564, 9.489, 8.509], [5.426, 1.963, 6.421], [8.434, 10.14, 11.117], [9.413, 5.45, 13.434], [9.339, 2.092, 8.149], [1.422, 2.11, 6.313], [8.844, 5.83, 5.547], [1.598, 0.598, 6.894], [6.317, 8.92, 9.815], [3.792, 0.672, 11.722], [8.653, 7.835, 10.666], [9.036, 8.365, 6.205], [5.219, 4.022, 11.345], [6.899, 2.22, 6.987], [6.501, 2.935, 14.58], [2.257, 0.732, 8.372], [5.878, 5.484, 11.034], [9.217, 8.82, 11.86], [7.51, 6.721, 7.641], [4.508, 1.939, 7.775], [8.569, 0.456, 6.252], [0.315, 8.879, 11.682], [1.743, 8.892, 12.405], [5.689, 4.797, 7.168], [2.54, 7.488, 11.976], [2.621, 10.382, 5.858], [6.006, 6.187, 7.94], [9.541, 4.578, 6.262], [8.461, 1.982, 6.768], [4.869, 6.616, 11.624], [5.727, 5.932, 9.477], [8.687, 8.665, 13.348], [9.264, 9.726, 7.042], [4.209, 3.564, 12.555], [1.417, 9.881, 15.338], [1.624, 3.633, 6.868], [2.546, 10.108, 11.656], [2.087, 5.776, 16.293], [5.227, 0.574, 5.606], [7.353, 5.546, 11.612], [0.638, 4.596, 6.003], [9.729, 3.448, 10.321], [5.017, 7.252, 7.219], [1.445, 8.203, 18.13], [3.676, 6.582, 12.777], [9.304, 4.631, 7.896], [4.519, 5.859, 5.07], [5.155, 7.275, 5.592], [0.322, 10.137, 7.087], [6.931, 1.399, 14.604], [3.37, 2.255, 12.02], [6.736, 7.377, 5.209], [1.663, 8.975, 13.963], [4.384, 8.617, 5.171], [4.37, 9.854, 7.717], [3.297, 4.937, 12.849], [7.11, 6.401, 14.15], [7.844, 5.333, 13.196], [8.979, 3.137, 5.746], [2.81, 9.683, 16.145], [10.008, 3.449, 8.781], [4.919, 3.096, 13.932], [6.513, 3.734, 15.963], [3.234, 2.827, 22.007], [1.447, 6.608, 19.416], [8.478, 1.416, 21.522], [3.237, 1.454, 23.481], [1.487, 3.944, 21.705], [3.072, 0.036, 19.119], [-0.264, 2.83, 22.002], [6.703, 2.554, 19.78], [4.891, 1.059, 19.336], [6.821, 5.263, 19.64], [4.983, 1.416, 21.521], [3.232, 6.714, 23.452], [-0.014, 9.231, 15.873], [8.689, 7.752, 17.745], [6.69, 0.02, 19.554], [1.49, 9.201, 21.693], [5.06, 6.388, 19.442], [4.805, 2.428, 17.829], [6.735, 4.275, 23.525], [1.56, 2.828, 18.039], [3.232, 4.272, 23.527], [-0.262, 8.084, 21.973], [4.983, 5.422, 23.091], [8.483, 3.942, 21.71], [0.982, 6.082, 15.154], [3.241, 9.51, 23.511], [8.488, 0.16, 23.099], [-0.294, 9.248, 18.234], [4.983, 3.942, 21.715], [-0.263, 4.275, 23.52], [6.738, 8.081, 21.977], [3.287, 3.847, 18.284], [-0.266, 6.714, 23.445], [4.98, 6.669, 21.499], [3.292, 2.52, 19.891], [8.531, 6.428, 19.366], [4.992, 9.199, 21.696], [1.487, 6.674, 21.495], [3.158, 5.33, 19.599], [3.126, 6.936, 16.668], [6.732, 1.456, 23.482], [-0.261, 9.512, 23.511], [-0.263, 1.456, 23.472], [8.433, 1.155, 19.431], [3.239, 8.082, 21.975], [6.732, 6.715, 23.454], [6.806, 3.801, 18.138], [3.369, 7.813, 19.772], [-0.238, 5.318, 19.59], [8.486, 2.483, 17.851], [8.479, 6.671, 21.496], [6.742, 9.511, 23.516], [-0.322, 7.826, 19.869], [1.272, 5.398, 17.684], [8.46, 10.348, 17.752], [1.486, 5.422, 23.084], [5.236, 7.644, 17.839], [6.732, 2.828, 22.008], [-0.334, 2.582, 19.8], [6.794, 9.08, 18.015], [8.485, 5.422, 23.086], [-0.35, 0.005, 19.835], [6.834, 7.828, 19.768], [4.99, 0.16, 23.1], [1.491, 1.418, 21.52], [-0.308, 3.847, 18.103], [8.487, 9.199, 21.694], [1.49, 0.16, 23.097], [5.071, 10.192, 17.639], [1.375, 1.241, 19.34], [3.437, 8.782, 17.859], [8.456, 5.062, 17.731], [4.181, 8.317, 9.936], [0.688, 10.947, 17.613], [3.687, 1.433, 15.892], [2.953, 4.375, 16.059], [4.297, 7.32, 14.009], [9.76, 2.176, 13.614], [-0.248, 3.436, 16.076], [8.455, 2.111, 11.768], [5.276, 6.05, 15.859], [9.398, 1.272, 15.764], [0.619, 3.82, 14.076], [7.324, 3.779, 13.42], [6.301, 9.026, 13.922], [6.944, 8.691, 15.897], [5.062, 4.944, 17.962], [9.263, 7.188, 15.388], [4.923, 0.103, 12.648], [1.363, 0.943, 14.936]]}, "run_times": ["melt and quench of 2 cells with the learned potential PET-MAD, 64 runs (162 atoms): 2,197 to 5,242 s each on 4 vCPUs (AMD EPYC, Intel Xeon).", "r²SCAN relaxation, 128 runs (162 atoms): 117 to 1,333 s each on 16 vCPUs (AMD EPYC, Intel Xeon).", "HSE06 single point, 4 runs (162 atoms): 443 to 691 s each on 16 vCPUs (AMD EPYC)."]}